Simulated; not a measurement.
{"formula": "Na6PbO5", "space_group": "I4mm", "property": "dielectric response", "method": {"name": "r²SCAN perturbation theory, at 0 K", "program": "dft", "known_error": "In our tests of r²SCAN on salts of Pb or Bi, without spin–orbit coupling, the static permittivity was typically 17% from the measured one and up to 68% (12 crystals), and no electronic permittivity under 10 was compared with a measurement."}, "notes": ["r²SCAN can greatly overstate the polar distortion of a salt of Pb or Bi, and the frequencies and the static permittivity may then be well off.", "The indices and the reflectance, at normal incidence, hold well below the gap and above the vibrations, and the polarisability is by Clausius and Mossotti's relation. A single permittivity is a mean over directions, and the single index and the reflectance follow from the mean electronic permittivity. The principal indices are listed lowest first, and the birefringence is their spread.", "Tensors have x along a and y in the plane of a and b, and a Born tensor is that of the atom at its site's listed position, with a row for each direction of the field. An element's sites are numbered in the structure's order.", "The listed frequencies are harmonic, at Γ and transverse, with each degenerate set given once. Stability away from Γ wasn't calculated.", "The static permittivity is for a cell that keeps its shape, so it leaves out any part from a piezoelectric strain.", "The remaining notes are on the crystal's structure and ground state.", "The gap in r²SCAN is typically 20 to 30% too narrow, by our tests."], "structure": {"cell": {"a": 7.71, "c": 5.522}, "sites": [["Na", "4b", 0, 0.5, 0], ["Na", "8c", 0.1986, 0.1986, 0.098], ["Pb", "2a", 0, 0, 0.6578], ["O", "2a", 0, 0, 0.2748], ["O", "8d", 0.2725, 0, 0.7603]], "relaxed_in": "r²SCAN", "starting_structure": "a calculated one from the Materials Project"}, "values": {"static_permittivity": 8.22, "electronic_permittivity": 3.31, "ionic_permittivity": 4.91, "refractive_index": 1.82, "principal_refractive_indices": [1.797, 1.832, 1.832], "birefringence": 0.034, "reflectance_below_the_gap": 0.085, "electronic_polarisability_Å3_per_formula_unit": 17.1, "static_permittivity_tensor": [[8.01, 0, 0], [0, 8.01, 0], [0, 0, 8.63]], "electronic_permittivity_tensor": [[3.35, 0, 0], [0, 3.35, 0], [0, 0, 3.23]], "born_charges_e": [{"site": "Na1", "mean": 0.99, "tensor": [[1.04, 0, 0], [0, 1.04, 0], [0, 0, 0.89]]}, {"site": "Na2", "mean": 1.0, "tensor": [[0.98, 0.17, 0.12], [0.17, 0.98, 0.12], [-0.03, -0.03, 1.04]]}, {"site": "Pb", "mean": 3.24, "tensor": [[3.3, 0, 0], [0, 3.3, 0], [0, 0, 3.13]]}, {"site": "O1", "mean": -1.85, "tensor": [[-1.48, 0, 0], [0, -1.48, 0], [0, 0, -2.61]]}, {"site": "O2", "mean": -1.84, "tensor": [[-2.36, 0, -0.2], [0, -1.55, 0], [-0.18, 0, -1.61]]}], "infrared_active_frequencies_cm-1": [151, 151, 165, 165, 207, 222, 235, 259, 270, 308, 322, 322, 488, 491, 554], "permittivity_that_each_adds": [0.04, 0.82, 0.04, 0.03, 0.39, 0.0, 0.09, 0.65, 1.36, 0.01, 0.01, 0.78, 0.15, 0.51, 0.01], "other_optical_frequencies_cm-1": [118, 137, 162, 175, 205, 284, 318, 362, 455], "highest_polar_longitudinal_frequency_cm-1": 566}, "ground_state": {"method": "r²SCAN", "program": "dft", "energy_above_hull_meV_per_atom": 0, "magnetic_order": "none"}, "notes_on_the_results": {"notes": ["Of the 4.91 that the ions add to the mean permittivity, 1.36 comes from the vibration at 270 cm⁻¹ (kinetic energy 77% O and 17% Na), 0.82 from that at 151 cm⁻¹ (89% Na) and 0.78 from that at 322 cm⁻¹ (66% O and 32% Na). The polar vibrations' mean frequency, weighted by what each adds and taken over inverse squares, is 235 cm⁻¹.", "The lowest optical vibration's kinetic energy is 100% Na, and the highest one's 99% O."]}, "run_times": {"this_property": ["r²SCAN DFPT Γ-point phonons, permittivity and Born charges with their ground state (12 atoms, 96 k-points, further k-points of its own for the field's response): 34 s on 16 vCPUs (AMD EPYC)."]}}